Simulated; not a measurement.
{"formula": "Ta2WSe2S4", "space_group": "P3m1", "property": "plasma frequency and Fermi velocity", "method": {"name": "r²SCAN+rVV10", "program": "The DFT code and BoltzTraP2 26.3.1", "known_error": "In our tests on 28 metals, its plasma frequencies missed the measured ones by 13% in the median and were mostly too high, most of all in the magnets Fe and FeSn, at 1.7 and 2.6 times the measured."}, "notes": ["BoltzTraP2 interpolated the bands from 355 irreducible k-points. The sums over the Fermi surface are at 300 K, without spin–orbit coupling. The plasma frequency is Drude's, unscreened. All electrons are taken to have one mean free path λ, which isn't calculated. Correlations that make electrons heavier are left out.", "These are the figures of the magnetic order that is given, and can change much with that order."], "caution": "The crystal's structure or ground state is in some doubt; see the notes after the results.", "structure": {"cell": {"a": 3.317, "c": 19.406}, "sites": [["Ta", "1a", 0, 0, 0], ["Ta", "1b", "1/3", "2/3", 0.3176], ["W", "1a", 0, 0, 0.6449], ["Se", "1b", "1/3", "2/3", 0.5594], ["Se", "1b", "1/3", "2/3", 0.7304], ["S", "1a", 0, 0, 0.2374], ["S", "1a", 0, 0, 0.398], ["S", "1b", "1/3", "2/3", 0.0802], ["S", "1b", "1/3", "2/3", 0.9196]], "relaxed_in": "r²SCAN+rVV10", "starting_structure": "a calculated one from the Alexandria database"}, "values": {"plasma_frequency_eV": 1.91, "rms_fermi_velocity_1e5_m_per_s": 2.55, "resistivity_times_mean_free_path_1e-16_ohm_m2": 38.9, "lowest_plasma_frequency_eV": 0.5, "highest_plasma_frequency_eV": 2.31, "resistivity_times_mean_free_path_along_best_axis_1e-16_ohm_m2": 26.8, "resistivity_times_mean_free_path_along_worst_axis_1e-16_ohm_m2": 413, "spin_polarisation_of_current_percent": 14}, "ground_state": {"method": "r²SCAN+rVV10", "program": "dft", "energy_above_hull_meV_per_atom": 21, "magnetic_order": "ferromagnetic", "kind_of_order_is_decided_in_this_method": false}, "notes_on_the_results": {"notes": ["The plasma frequency is 2.31 eV in the ab plane and 0.50 along c, with a root mean square of 1.91.", "The resistivity times λ is 26.8 × 10⁻¹⁶ Ω m² in the ab plane and 413 along c, with a harmonic mean of 38.9.", "The mean plasma frequency is 1.44 eV for the majority spin and 1.25 eV for the minority spin, which add in squares. In these sums the two spins have 0.12 and 0.33 states per eV and atom, with root-mean-square velocities of 3.77 and 1.94 × 10⁵ m/s. With one relaxation time, the current's spin polarisation is 14%, in favour of the majority spin.", "The remaining notes are on the crystal's structure and ground state.", "The magnetic order is undecided, since the lowest states are too close to rank with confidence. DFT often gives a metal weak moments that the real one lacks, so this one's may not be real."]}, "run_times": {"this_property": ["r²SCAN+rVV10 single point with band energies, 5 runs (9 atoms, 450 k-points, spin-polarised): from 25 s (bands at 54 k-points) to 50 s (bands at 355 k-points) on 16 vCPUs (AMD EPYC), summing to 3.3 min.", "BoltzTraP2, band interpolation and Boltzmann transport, 3 runs (9 atoms, 6 bands): from 3 s (165 irreducible k-points) to 4 s (355 irreducible k-points) on 4 vCPUs (Intel Xeon), summing to 11 s.", "Together these used 54 vCPU-minutes."]}}